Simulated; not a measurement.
{"formula": "Ba4Ru3O10", "space_group": "Cmce", "property": "the elastic constants, and the bulk, shear and Young's moduli", "method": {"name": "small strains, starting from the crystal as relaxed in LDA", "program": "our DFT code", "run_in": "LDA", "as_run": ["Our DFT code strained the relaxed crystal, in LDA."], "in_general": "The cell is strained slightly along each independent direction, its atoms are relaxed, and the elastic constants are read from the stresses, in the ground state's own method and magnetic order. The moduli are Hill's means for a dense polycrystal at 0 K. They say how a perfect crystal gives at first, and nothing of when it yields or breaks. Our DFT code, VASP or ABINIT gives the forces and stresses, and our own scripts fit the constants to them. Outside our DFT code they also relax the atoms, and they correct VASP's stress for its cutoff.", "caveats": ["The ground state's runs didn't search the filling of the open d or f shell, so a state of lower energy, perhaps with a gap, may have been missed."]}, "notes": ["Our DFT code strained the relaxed crystal, in LDA."], "caution": "Some of these results are doubtful; see the notes after them.", "values": {"bulk_modulus_in_GPa": 125, "shear_modulus_in_GPa": 48, "Young's_modulus_in_GPa": 128}, "structure": {"cell": {"a": 5.631, "b": 13.114, "c": 12.773}, "sites": [["Ba", "8f", 0, 0.0388, 0.3623], ["Ba", "8f", 0, 0.239, 0.1099], ["Ru", "4a", 0, 0, 0], ["Ru", "8f", 0, 0.1236, 0.8491], ["O", "8e", 0.25, 0.3758, 0.25], ["O", "8f", 0, 0.0362, 0.1538], ["O", "8f", 0, 0.2299, 0.3559], ["O", "16g", 0.2296, 0.1108, 0.9661]], "relaxed_in": "LDA", "starting_structure": "a calculated one from the Materials Project"}, "notes_on_the_results": {"notes": ["Elastic constants in GPa (atoms relaxed under strains of about 2%, x along a and y in the plane of a and b): C₁₁ = 200, C₁₂ = 86.4, C₁₃ = 91.3, C₂₂ = 197, C₂₃ = 91.4, C₃₃ = 190, C₄₄ = 51.8, C₅₅ = 37.9, C₆₆ = 46.4.", "A polycrystal, by Hill's mean: bulk modulus 125 GPa, shear modulus 48.0 GPa, Young's modulus 128 GPa, Poisson's ratio 0.33.", "A strain moves atoms by up to 0.11 Å, so a constant may depend on the strain's size."]}, "run_times": {"this_calculation": ["Our DFT code, LDA relaxation in a fixed cell for the elastic constants, 15 runs (34 atoms, 500 k-points, spin-polarised): from 7.0 min to 32 min (both of those: 8 steps) on 16 vCPUs, summing to 4.1 h.", "Our DFT code, LDA single point for the elastic constants (34 atoms, 500 k-points, spin-polarised): 1.7 min on 16 vCPUs (AMD EPYC).", "Together these used 65 vCPU-hours."]}}